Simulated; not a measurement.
{"formula": "Y3CoAlS7", "space_group": "P6_3", "property": "refractive index and optical absorption", "method": {"name": "r²SCAN by independent particles, moved to HSE06's gap, without excitons, local fields, phonons or spin–orbit coupling", "program": "dft", "known_error": "We have no test on magnets, and in our tests on 54 other crystals with direct gaps over 1.2 eV, it missed the refractive index measured below the gap by 3% on average."}, "notes": ["HSE06 can open a false gap in a magnetic chalcogenide, pnictide or intermetallic compound of V, Cr, Fe, Co or Ni that is really a metal, or make a real gap far too wide: in one of our tests three times the measured one.", "The onsets share the error of HSE06's gap. In our tests on 44 magnetic insulators of 3d metals, HSE06 missed the measured gap, mostly an edge of absorption, by 0.7 eV on average, and was usually too wide.", "The remaining notes are on the crystal's structure and ground state.", "r²SCAN can choose the wrong magnetic order, or give one to a crystal that really has none."], "caution": "Some of these results are doubtful; see the notes after them.", "structure": {"cell": {"a": 9.6, "c": 6.146}, "sites": [["Y", "6c", 0.1543, 0.3777, 0], ["Co", "2a", 0, 0, 0.3281], ["Al", "2b", "1/3", "2/3", 0.426], ["S", "2b", "1/3", "2/3", 0.7887], ["S", "6c", 0.0912, 0.5698, 0.2713], ["S", "6c", 0.1019, 0.2351, 0.5929]], "relaxed_in": "r²SCAN", "starting_structure": "a calculated one from the Materials Project"}, "values": {"refractive_index_at_long_wavelengths": 2.4, "electronic_permittivity": 5.75, "refractive_index_at_589_nm": 2.52, "refractive_index_at_589_nm_by_polarisation": {"across c": 2.47, "along c": 2.61}, "birefringence_at_long_wavelengths": 0.084, "birefringence_at_589_nm": 0.157, "abbe_number": null, "onset_of_direct_absorption_at_1_per_μm_eV": 2.57, "onset_above_band_gap_eV": 0.09, "onset_of_direct_absorption_at_10_per_μm_eV": 2.83, "direct_absorption_at_589_nm_per_μm": 0, "efficiency_of_an_ideal_solar_cell_0.5_μm_thick_by_direct_absorption_percent": 9.1}, "ground_state": {"method": "r²SCAN", "program": "dft", "energy_above_hull_meV_per_atom": 29, "magnetic_order": "antiferromagnetic", "kind_of_order_is_decided_in_this_method": false}, "notes_on_the_results": {"notes": ["Every transition is moved up by 1.83 eV, which makes the least direct gap 2.51 eV, as in HSE06. That is also its band gap, to within 0.02 eV. The spectrum's run in the DFT code moved the transitions up by 1.20 eV, and our own script moved them from there to HSE06's direct gap, keeping their dipoles and finding the change in ε₁ by the Kramers–Kronig relation.", "The transition across r²SCAN's least direct gap is forbidden or nearly so: its Kane energy 2|p|²/m is under 0.01 eV. No transition at that point up to 3.0 eV higher has a mean Kane energy of 1 eV.", "Some polarisation reaches 1 per μm at 2.54 eV, and at 2.89 eV all of them do, a spread of 0.35 eV. By axis, it is first reached at 2.55 eV across c and 2.74 eV along c. In between, the strongest absorption falls back to 0.53 per μm, at 2.71 eV.", "Up to 10 eV, the mean ε₂, smoothed, has peaks of 1.6 at 2.9 eV and 9.8 at 7.7 eV.", "The mean index rises by 0.1586 from 656 to 486 nm, for an Abbe number of 9.6, which doesn't count, since the crystal absorbs at or near those wavelengths.", "The mean indices, the absorption, its onsets and the efficiency are from n and k averaged over the three principal polarisations, whose permittivities are the eigenvalues of the complex tensor. The electronic permittivity is the mean of those eigenvalues in the static limit, and so needn't be the mean index squared.", "Sunlight (AM1.5G) offers 6.4 mA/cm² above the band gap of 2.49 eV, of which a film 500 nm thick on a mirror, with no reflection at its front, absorbs 4.5. With only the radiative loss of a perfect absorber with that gap, a film's efficiency would be 9.1%. That is as uncertain as the absorption near the edge.", "The shift exceeds the gap that it corrects, so the strength of the absorption near the edge is uncertain. Where that absorption is strong, the index is uncertain too, even at long wavelengths. In a magnet one shift for all transitions is crude, and those within an ion's own shell, which colour many such crystals, are missing. Its magnetic order, with its orbitals, has less symmetry than the given structure, and so adds to any difference between polarisations. Domains, or warmth, would average that part out.", "The order of its spins splits polarisations that the given structure makes alike, so the spread of the onsets is unsure, and the birefringence may owe something to that order.", "The HSE06 gap to which the spectrum is moved is itself unsure. Another state of the electrons lies only 0.7 meV per atom above the one that is taken, and has a gap of about 1.9 eV, so the shift hangs on a very small difference in energy.", "The remaining notes are on the crystal's structure and ground state.", "In its magnetic order, a distortion shifts atoms by up to 0.02 Å, which is averaged out in the structure that is given.", "Without a U, the gap in r²SCAN of a compound with moments on an open d shell can be several times too narrow."]}, "run_times": {"this_property": ["HSE06 single point with band energies (48 atoms, 8 k-points, bands at 2 k-points, spin-polarised): 4.7 min on 32 vCPUs (AMD EPYC).", "PBEsol+U single point (48 atoms, 4 k-points, spin-polarised): 78 s on 4 vCPUs (Intel Xeon).", "PBEsol+U single point (48 atoms, 4 k-points, spin-polarised): 19 s on 16 vCPUs (Intel Xeon).", "PBEsol+U search for the lowest filling of the orbitals (48 atoms, 4 k-points, spin-polarised, light settings): 11 min on 4 vCPUs (Intel Xeon).", "HSE06 single point with band energies (48 atoms, 8 k-points, bands at 2 k-points, spin-polarised): 36 min on 32 vCPUs (Intel Xeon).", "r²SCAN single point with independent-particle optics (48 atoms, 40 k-points, 266 empty bands, spin-polarised): 2.5 h on 16 vCPUs (AMD EPYC).", "r²SCAN single point with independent-particle optics (48 atoms, 40 k-points, 1 k-point for the optics, 147 empty bands, spin-polarised): 34 min on 32 vCPUs (Intel Xeon).", "Together these used 81 vCPU-hours.", "Of these, the runs added for an absorption spectrum (methods run: r²SCAN) used 58 vCPU-hours.", "A calculation may also rest on runs that weren't added for it."]}}